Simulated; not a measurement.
{"formula": "Sr3InGaSn2", "space_group": "Imm2", "property": "relaxed structure and formation energy", "method": {"name": "r²SCAN", "program": "dft", "known_error": "On alloys and other crystals with few anions or none in our tests, it missed measured formation enthalpies by 0.05 eV per atom and volumes by 1.5% on average. Its competing phases and elements may have used any of our builds. Put on one zero, their energies agreed within 0.13 meV per atom in nine of ten, but about one magnetic run in fifty ended in another state."}, "notes": ["A learned potential took the relaxation's first steps, and DFT finished it. No distortion of lower symmetry was looked for, except any that an order of spins or orbitals brings, so the crystal may be unstable against one.", "The values with spin–orbit coupling rest on a further run, with no atom moved. All the others leave it out.", "The hull is built from a list of measured and predicted phases of these elements, in the same method. Most of those were relaxed by a learned potential and then loosely by DFT, which in a few left the potential's cell as it was.", "The states at the Fermi level are averaged over about 0.1 eV.", "A label such as Sr1 counts that element's sites, in the structure's order.", "Our list of phases has no other structure of this formula, so none was compared.", "r²SCAN puts grey tin, the reference for Sn, about 0.1 eV per atom too far below white tin, the metal (against the real difference in Mehl et al., arXiv:2010.07168). So a metal's formation energy can be about 0.1 eV too high for each Sn atom, as our fit to measured intermetallics also finds, with a wide scatter. That changes its energy above the hull only where elemental Sn is a competing phase."], "structure": {"cell": {"a": 4.541, "b": 4.974, "c": 20.185}, "sites": [["Sr", "2a", 0, 0, 0], ["Sr", "2a", 0, 0, 0.3644], ["Sr", "2b", 0, 0.5, 0.6776], ["In", "2b", 0, 0.5, 0.2423], ["Ga", "2b", 0, 0.5, 0.114], ["Sn", "2a", 0, 0, 0.539], ["Sn", "2a", 0, 0, 0.8272]], "relaxed_in": "r²SCAN", "before_relaxation": {"source": "a calculated one from the Open Quantum Materials Database", "space_group": "Imm2", "cell": {"a": 4.569, "b": 4.977, "c": 20.319}, "sites": [["Sr", "2a", 0, 0, 0], ["Sr", "2a", 0, 0, 0.3652], ["Sr", "2b", 0, 0.5, 0.6782], ["In", "2b", 0, 0.5, 0.2427], ["Ga", "2b", 0, 0.5, 0.1138], ["Sn", "2a", 0, 0, 0.5383], ["Sn", "2a", 0, 0, 0.8289]]}}, "values": {"formation_energy_eV_per_atom": -0.697, "energy_above_hull_meV_per_atom": 21, "cohesive_energy_eV_per_atom": 3.15, "band_gap_eV": 0.0, "states_at_fermi_level_per_eV_per_atom": 0.28, "unenhanced_sommerfeld_coefficient_mJ_per_K2_per_mol_of_atoms": 0.65, "density_g_per_cm3": 4.99, "volume_Å3_per_atom": 32.57, "magnetic_order": "none", "formation_energy_with_spin_orbit_eV_per_atom": -0.7, "band_gap_with_spin_orbit_eV": 0.0, "states_at_fermi_level_with_spin_orbit_per_eV_per_atom": 0.28, "dimensions_of_bonding": 3, "is_polar": true, "nearest_neighbours_Å": {"In–Ga": 2.59, "Ga–Sn": 2.73, "In–Sn": 2.85, "Sr–Ga": 3.39, "Sr–Sn": 3.45}, "neighbours": {"Sr1": "2 Ga at 3.39 Å, 5 Sn (4 at 3.46 and 1 at 3.49 Å) and 6 Sr (2 at 4.24 and 4 at 4.34 Å)", "Sr2": "5 Sn (4 at 3.45 and 1 at 3.52 Å), 2 In at 3.50 Å and 6 Sr (4 at 4.34 and 2 at 4.40 Å)", "Sr3": "4 Ga at 3.60 Å, 4 In at 3.61 Å, 4 Sn (2 at 3.74 and 2 at 3.91 Å) and 4 Sr (2 at 4.24 and 2 at 4.40 Å)", "In": "1 Ga at 2.59 Å, 2 Sn at 2.85 Å and 6 Sr (2 at 3.50 and 4 at 3.61 Å)", "Ga": "1 In at 2.59 Å, 2 Sn at 2.73 Å and 6 Sr (2 at 3.39 and 4 at 3.60 Å)", "Sn1": "2 Ga at 2.73 Å (113° apart) and 7 Sr (4 at 3.46, 1 at 3.52 and 2 at 3.74 Å)", "Sn2": "2 In at 2.85 Å (106° apart) and 7 Sr (4 at 3.45, 1 at 3.49 and 2 at 3.91 Å)"}, "lowest_mixture_of_other_formulas": [{"formula": "Sr3Ga2Sn2", "space_group": "Immm", "share_of_atoms": 0.5, "formation_energy_eV_per_atom": -0.716, "structure_is_by_analogy": true}, {"formula": "SrSn", "space_group": "Cmcm", "share_of_atoms": 0.286, "formation_energy_eV_per_atom": -0.795, "structure_is_from": "the Materials Project"}, {"formula": "SrIn2", "space_group": "P6_3/mmc", "share_of_atoms": 0.214, "formation_energy_eV_per_atom": -0.621, "structure_is_from": "the Materials Project"}], "energy_above_that_mixture_meV_per_atom": 21}, "notes_on_the_results": {"notes": ["The formation energy is relative to fcc Sr (ferromagnetic in r²SCAN, unlike the real metal; the moments lower that metal by about 8 meV per Sr atom), tetragonal In, α-Ga and grey Sn.", "No moments survive from a start with parallel spins.", "Its electrons could fill whole bands, but these overlap the next by at least 1.48 eV."]}, "run_times": {"relaxation_and_ground_state": ["The learned potential PET-MAD, first guess at the structure, which DFT may not use (7 atoms): 11 s on 4 vCPUs (AMD EPYC).", "r²SCAN single point, 4 runs (7 atoms): from 9 s (160 k-points, light settings) to 21 s (160 k-points, spin-polarised, light settings) on 4 vCPUs (AMD EPYC), summing to 61 s.", "r²SCAN relaxation (7 atoms, 160 k-points, 5 steps): 16 s on 16 vCPUs (AMD EPYC).", "r²SCAN single point with band energies (7 atoms, 200 k-points, bands at 220 k-points): 12 s on 16 vCPUs (AMD EPYC).", "r²SCAN single point with density of states (7 atoms, 144 k-points, 1,152-point k-mesh for the density of states): 12 s on 16 vCPUs (AMD EPYC).", "r²SCAN+SOC single point with density of states (7 atoms, 144 k-points, 1,152-point k-mesh for the density of states): 42 s on 16 vCPUs (AMD EPYC).", "Together these used 27 vCPU-minutes."]}}